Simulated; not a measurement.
{"formula": "CaV3O(PO4)3", "space_group": "P2_1", "property": "Bader charges", "method": {"name": "r²SCAN+U (U = 1 eV on V), with Bader's analysis of the density", "program": "our DFT code", "known_error": "In our tests on over 100 crystals, our DFT code's and VASP's mean charges of an element differed by 0.01 e in the median, and by about 0.3 e at most, in perchlorates, where our DFT code's match a calculation with all the electrons."}, "notes": ["Sites are numbered by element in the order of the structure's list, and are given only where an element's atoms differ by 0.05 e or more.", "A Bader charge is not an oxidation state: in a salt it's usually smaller, and in an alloy it also counts how the atoms share the space.", "Our own script averages the atoms' charges, and gives any maximum of the density on a bond between two like atoms of a non-metal or metalloid to those atoms.", "The remaining notes are on the crystal's structure and ground state.", "In our tests on oxides, the gap in r²SCAN with a U missed measured ones by 0.5 eV on average, and was about as often too wide as too narrow.", "r²SCAN+U can choose the wrong magnetic order, or give one to a crystal that really has none.", "With a U, an order of the d orbitals can distort a crystal far more than it really does."], "caution": "The crystal's structure or ground state is in some doubt; see the notes after the results.", "values": {"mean_charges_e": {"Ca": 1.69, "V": 2.03, "P": 3.89, "O": -1.49}, "charges_of_unlike_sites_e": {"O1": -1.52, "O2": -1.54, "O3": -1.55, "O4": -1.5, "O5": -1.51, "O6": -1.52, "O7": -1.54, "O8": -1.51, "O9": -1.52, "O10": -1.52, "O11": -1.22, "O12": -1.52, "O13": -1.47}, "mean_basin_volumes_Å3": {"Ca": 12.5, "V": 8.5, "P": 2.8, "O": 14.9}}, "structure": {"cell": {"a": 7.452, "b": 6.424, "c": 10.202, "beta": 99.99}, "sites": [["Ca", "2a", 0.1623, 0, 0.1985], ["V", "2a", 0.1486, 0.0022, 0.7984], ["V", "2a", 0.2777, 0.4955, 0.4377], ["V", "2a", 0.4993, 0.2526, 0.0001], ["P", "2a", 0.1815, 0.5033, 0.1113], ["P", "2a", 0.2377, 0.5054, 0.7639], ["P", "2a", 0.2855, 0.999, 0.5109], ["O", "2a", 0.0122, 0.0032, 0.9677], ["O", "2a", 0.1198, 0.6886, 0.7927], ["O", "2a", 0.1221, 0.3165, 0.7856], ["O", "2a", 0.1394, 0.5053, 0.255], ["O", "2a", 0.1514, 0.9951, 0.6081], ["O", "2a", 0.249, 0.1887, 0.4163], ["O", "2a", 0.2572, 0.8143, 0.414], ["O", "2a", 0.2878, 0.5173, 0.6256], ["O", "2a", 0.289, 0.304, 0.0945], ["O", "2a", 0.2897, 0.7014, 0.0933], ["O", "2a", 0.3763, 0.0027, 0.9085], ["O", "2a", 0.4189, 0.5024, 0.867], ["O", "2a", 0.4795, 0.0093, 0.5921]], "relaxed_in": "r²SCAN+U (U = 1 eV on V)", "starting_structure": "a calculated one from the Materials Project"}, "ground_state": {"method": "r²SCAN+U", "program": "our DFT code", "energy_above_hull_meV_per_atom": 16, "magnetic_order": "ferromagnetic", "kind_of_order_is_decided_in_this_method": false}, "notes_on_the_results": {"notes": ["The remaining notes are on the crystal's structure and ground state.", "The crystal's relaxation began in space group P2_1/m with 40 atoms in the primitive cell, and didn't keep that symmetry.", "The magnetic order is undecided, since the lowest states are too close to rank with confidence."]}, "run_times": {"this_property": ["Our DFT code, r²SCAN+U single point with Bader charges (40 atoms, 80 k-points, spin-polarised): 3.6 min on 16 vCPUs (AMD EPYC)."]}}